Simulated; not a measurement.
{"what": "Modifying a surface, as before an etch: added F, on bare HfN(100)", "coverage": "6 F atoms in the cell, which is 7.4 per nm², or 3/4 for each (1×1) cell of the unreconstructed face", "series": "The coverage changes, through 1, 2, 4, 6, 8, 12, 16 and 24 in the cell.", "method": "Plane-wave PAW DFT in our DFT code, with a smooth cutoff centred on 570 eV, a shifted 4×4 mesh, a dipole correction, and Gaussian smearing of 0.2 eV, extrapolated to zero. Slabs and gases were relaxed in r²SCAN+rVV10. RPBE and rev-vdW-DF2 are single points on the r²SCAN+rVV10 structures and lattice, and of those only rev-vdW-DF2 has dispersion. The cell keeps the untreated lattice, so a modified layer can be strained. Energies have no zero-point, thermal or spin–orbit terms, and none is a barrier. Each slab's energy had a search for lower electronic states, spin-polarised ones included. Each gas is the lowest of a few shapes, in each functional's own lowest spin, which needn't be the measured ground state.", "starting_surface": "Hf₃₂N₃₂, over 81.5 Å². The slab was cut from the bulk crystal, with 4 atomic layers. The lowest 2 are held at the bulk's places.", "search": "Basin hopping with short anneals, on the learned potentials PET-MAD-XS and PET-MAD-S (1.6), which have no spin, tried 6,891 structures, with the added atoms on the surface, in its bonds and beneath it. The lowest structures with other added elements were also tried here, first on a learned potential. The structure shown was missed by this coverage's own search, and made from the lowest with another element in the added one's place. The surface's own atoms could move, but none was added or lost. A structure didn't count if a molecule had come off, if two like added atoms had bonded, if one lay among the held atoms, or if it stood over 6 Å above the starting top. DFT calculated 17 of them and relaxed 4, with PET-MAD-S choosing the optimiser's steps. DFT ranked them without spin, apart from the few that had a search for lower states, and then tried 8 of the others again with spin. The lowest in this cell needn't be the real surface's form, nor one that it can reach.", "known_errors": "This surface's values haven't been checked against measurements. On elemental metals, r²SCAN+rVV10 overbound 14 measured adatoms by a mean 12% of their bonds (0.41 eV), and RPBE erred by 5%. Against nine measured enthalpies of reactions among main-group gases, the bare electronic energies were off by a mean 2% (0.16 eV) in r²SCAN+rVV10, 8% in RPBE, 5% in rev-vdW-DF2 and 2% in HSE06. Against four of tungsten's fluorides, which also lack spin–orbit coupling, r²SCAN+rVV10 overbound by a mean 7% (0.9 eV). Removal energies haven't been checked against measurements, and aren't etch rates. They can jump by several eV between coverages, with how well the hole heals. Of about 1,600 whose remaining atoms another calculation also reached, a fifth were over 10% lower with the rest in its lowest known form. RPBE's removal energies can be far below the others'. In one test each on Si, TiN and HfO₂, relaxing the slabs in RPBE at its own volume raised them by 1, 5 and 19% (up to 0.65 eV), which closed under a fifth of that difference. A second search, twice as hard and from another seed, ended over 0.05 eV a cell above or below the first in 3 of 78 plain overlayers, and in 33 of 76 rebuilt layers. Those 33 differed by a median 3% of the mean reaction energy (0.04 eV), and four by over 10%. On the same structures and one k-point, VASP differed from our DFT code by a mean 0.7% in both 173 reaction energies (0.01 eV) and 100 removal energies (0.03 eV).", "doubts": ["Some of these results are doubtful; see the notes after them."], "lowest_structure_in_r²SCAN+rVV10": "The added atoms lie on the surface, and break none of its back bonds.", "reaction_energies_eV (negative is downhill)": [{"reaction": "1/2 F₂(g) → F(surface)", "mean_from_the_starting_surface": {"r²SCAN+rVV10": -5.35, "RPBE": -4.76, "rev-vdW-DF2": -4.96}, "methods_on_its_sign": "they agree", "mean_from_4_to_6_in_the_cell": {"r²SCAN+rVV10": -5.05, "RPBE": -4.42, "rev-vdW-DF2": -4.66}}, {"reaction": "F(g) → F(surface)", "mean_from_the_starting_surface": {"r²SCAN+rVV10": -6.21, "RPBE": -5.73, "rev-vdW-DF2": -6.13}, "methods_on_its_sign": "they agree"}, {"reaction": "HF(g) → F(surface) + 1/2 H₂(g)", "mean_from_the_starting_surface": {"r²SCAN+rVV10": -2.54, "RPBE": -2.06, "rev-vdW-DF2": -2.25}, "methods_on_its_sign": "they agree"}], "taking_off_an_atom": {"about": "The energy to take one atom of the surface into the gas, alone or with ligands from within 5 Å. PET-MAD-S ranked up to 12 unlike atoms that have enough within that reach, mostly with only their own and the nearest others, and DFT relaxed what the easiest of those left behind. That had no further search, so each value is an upper bound on its reaction's energy in this cell. A lone atom was taken from a modified site. Bonds and moves are net changes, since a like atom can drop into the hole. Only these products were tried.", "from_this_surface": [{"leaves_as": "HfF(g)", "its_unpaired_electrons_in_r²SCAN+rVV10": 1, "energy_eV": {"r²SCAN+rVV10": 7.41, "RPBE": 5.79, "rev-vdW-DF2": 7.16}, "methods_on_the_sign": "they agree", "bonds_cut": {"Hf–N": 5}, "its_ligands": "It had 1 of its 1 ligand already.", "atoms_tried": 3, "largest_move_of_the_rest_Å": 0.17, "doubts": ["Some of these results are doubtful; see the notes after them."], "notes_on_the_results": {"doubts": ["It's magnetic in r²SCAN+rVV10 (1.2 μB over all atoms) but hardly or not at all in RPBE, so that may be r²SCAN's known excess of magnetism."]}}, {"leaves_as": "HfF₄(g)", "its_unpaired_electrons_in_r²SCAN+rVV10": 0, "energy_eV": {"r²SCAN+rVV10": 4.98, "RPBE": 2.86, "rev-vdW-DF2": 4.3}, "methods_on_the_sign": "they agree", "bonds_cut": {"Hf–N": 5, "Hf–F": 3}, "its_ligands": "It had 1 of its 4 ligands, and took 3 from other atoms.", "atoms_tried": 3, "largest_move_of_the_rest_Å": 0.33, "doubts": ["Some of these results are doubtful; see the notes after them."], "notes_on_the_results": {"doubts": ["It's magnetic in r²SCAN+rVV10 (0.8 μB over all atoms) but hardly or not at all in RPBE, so that may be r²SCAN's known excess of magnetism."]}}, {"leaves_as": "NF₃(g)", "its_unpaired_electrons_in_r²SCAN+rVV10": 0, "energy_eV": {"r²SCAN+rVV10": 17.63, "RPBE": 15.2, "rev-vdW-DF2": 16.25}, "methods_on_the_sign": "they agree", "bonds_cut": {"Hf–N": 5, "Hf–F": 3}, "its_ligands": "It had none of its 3 ligands, and took 3 from other atoms.", "atoms_tried": 2, "largest_move_of_the_rest_Å": 0.34, "doubts": ["Some of these results are doubtful; see the notes after them."], "with_the_rest_in_its_lowest_known_form": {"about": "Another calculation reached a lower structure of the remaining atoms, as the surface with N replaced by 3 F (1 in the cell). Getting there from this one may take several hops, which weren't calculated.", "energy_eV": {"r²SCAN+rVV10": 16.94, "RPBE": 14.56, "rev-vdW-DF2": 15.83}, "doubts": ["Some of these results are doubtful; see the notes after them."], "notes_on_the_results": {"doubts": ["It's magnetic in r²SCAN+rVV10 (0.8 μB over all atoms) but hardly or not at all in RPBE, so that may be r²SCAN's known excess of magnetism."]}}, "notes_on_the_results": {"doubts": ["It's magnetic in r²SCAN+rVV10 (0.7 μB over all atoms) but hardly or not at all in RPBE, so that may be r²SCAN's known excess of magnetism."]}}], "from_the_starting_surface": [{"leaves_as": "Hf(g)", "its_unpaired_electrons_in_r²SCAN+rVV10": 2, "energy_eV": {"r²SCAN+rVV10": 8.68, "RPBE": 7.59, "rev-vdW-DF2": 8.72}, "methods_on_the_sign": "they agree", "bonds_cut": {"Hf–N": 5}, "atoms_tried": 1, "largest_move_of_the_rest_Å": 0.16}]}, "the_modified_layer": {"about": "All in r²SCAN+rVV10, as means over each group. For the surface's own atoms, two numbers are the values before and after the modification. Bonds are judged by distance. A back bond joins two of the starting surface's atoms, other than H and terminal groups, and counts as broken once it's 25% longer or another atom has gone into it. ICOHP (more negative for a stronger covalent bond, and not a bond energy) and the bond order ICOBI come from our DFT code's own, still provisional projection, and compare only between bonds of the same elements. Bader's charges are left out where their basins are in doubt. Löwdin's depend on the projection, and show only trends.", "added_atoms": [{"atoms": "6 F, bonded to 1 Hf", "height_over_those_Å": 1.88, "Bader_charge_e": -0.68, "Löwdin_charge_e": -0.38, "F–Hf": {"length_Å": 1.887, "ICOHP_eV": -7.69, "ICOBI": 0.91}}], "lowest_and_highest_added_atom_over_the_starting_top_Å": [2.03, 2.03], "mean_distance_to_the_nearest_like_added_atom_Å": {"F": 3.3}, "the_surface's_atoms": [{"atoms": "6 Hf, bonded to 1 F of the added atoms", "rise_Å": 0.3, "Bader_charge_e": [2.04, 2.4], "change_of_Löwdin_charge_e": 0.34, "back_bonds_an_atom": {"before": 5.0, "kept": 5.0}, "kept_back_bonds": {"to": "N", "length_Å": [2.238, 2.297], "ICOHP_eV": [-4.08, -3.56], "ICOBI": [0.585, 0.485]}}], "broken_back_bonds_in_the_cell": 0, "the_cell's_net_and_summed_absolute_moments_μB": {"after": [1.25, 1.2], "note": "1.2 of that last sum lies on the held atoms at the slab's back, and not in the modified layer."}}, "levels_eV": {"work_function_before_and_after": {"r²SCAN+rVV10": [2.45, 6.08], "RPBE": [2.22, 5.87], "rev-vdW-DF2": [2.84, 6.25]}, "its_change": {"r²SCAN+rVV10": 3.63, "RPBE": 3.65, "rev-vdW-DF2": 3.42}}, "other_structures": {"others_that_r²SCAN+rVV10_relaxed_to_within_0.01_to_0.2_eV_a_cell": 2, "some_with_other_sites_or_bonds (which needn't be the next lowest)": [{"r²SCAN+rVV10_energy_above_this_one_eV_a_cell": 1.25, "added_atoms": "3 F bonded to 1 Hf; 3 F bonded to 2 Hf. Broken bonds of the surface's own: 4."}]}, "structure": {"about": "Relaxed in r²SCAN+rVV10, in Cartesian Å, and without its 32 deepest atoms.", "cell": [[9.03, 0.0, 0.0], [0.0, 9.03, 0.0], [0.0, 0.0, 26.0]], "added": ["F 4.51 0.15 10.87", "F 4.51 4.37 10.87", "F 0.00 0.15 10.87", "F 0.00 4.37 10.87", "F 2.26 6.77 10.87", "F 6.77 6.77 10.87"], "others": ["Hf 2.26 6.77 8.99", "Hf 6.77 6.77 8.99", "Hf 4.51 4.50 8.99", "Hf 4.51 0.01 8.99", "Hf 9.03 0.01 8.99", "Hf 0.00 4.50 8.99", "N 2.26 4.50 8.72", "N 2.26 0.01 8.72", "N 6.77 4.50 8.72", "N 6.77 0.01 8.72", "N 4.51 6.77 8.71", "N 9.03 6.77 8.71", "N 4.51 2.26 8.71", "N 9.03 2.26 8.71", "Hf 6.77 2.26 8.70", "Hf 2.26 2.26 8.70", "N 2.26 2.26 6.61", "N 6.77 2.26 6.61", "N 6.77 6.77 6.61", "N 2.26 6.77 6.61", "N 0.00 4.51 6.60", "N 0.00 0.00 6.60", "N 4.51 4.51 6.60", "N 4.51 0.00 6.60", "Hf 4.51 6.77 6.50", "Hf 9.03 6.77 6.50", "Hf 6.77 4.55 6.48", "Hf 6.77 8.99 6.48", "Hf 2.26 4.55 6.48", "Hf 2.26 8.99 6.48", "Hf 4.52 2.26 6.48", "Hf 0.00 2.26 6.48"]}, "notes_on_the_results": {"doubts": ["It's magnetic in r²SCAN+rVV10 (1.2 μB over all atoms) but hardly or not at all in RPBE, so that may be r²SCAN's known excess of magnetism."]}, "run_times": ["r²SCAN+rVV10 relaxation of the starting surface in our DFT code, with other functionals' single points (64 atoms): 7,246 s on 16 vCPUs (Intel Xeon).", "r²SCAN+rVV10 relaxations of a gas in our DFT code, with other functionals' single points, 8 runs (1 to 5 atoms): 29 to 2,175 s each on 8 vCPUs (AMD EPYC, AMD EPYC 9755, Intel Xeon).", "relaxations with the treatment undone, on the learned potential PET-MAD-S (1.6): 21 s on 32 vCPUs (AMD EPYC 9755).", "r²SCAN+rVV10 relaxations of the surfaces that products leave behind, in our DFT code, with other functionals' single points, 2 runs (63 to 66 atoms): 1,274 to 11,791 s each on 32 vCPUs (AMD EPYC, AMD EPYC 9755).", "basin hopping on the learned potentials PET-MAD-XS and PET-MAD-S (1.6), 2 runs (70 atoms): 755 to 909 s each on 16 vCPUs (Intel Xeon).", "r²SCAN+rVV10 relaxations of a coverage's candidates in our DFT code, with other functionals' single points, 3 runs (70 atoms): 3,490 to 4,807 s each on 32 vCPUs (AMD EPYC, AMD EPYC 9755).", "relaxations with a learned potential, and not DFT, 3 runs (70 atoms): 1 s each on one shared H100.", "a look for atoms to remove, on the learned potential PET-MAD-S (1.6): 21 s on 32 vCPUs (AMD EPYC 9755)."]}